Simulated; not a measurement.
{"formula": "Ca4As2Se", "space_group": "Fd-3m", "property": "relaxed structure and formation energy", "method": {"name": "r²SCAN+rVV10", "program": "dft"}, "notes": ["A learned potential took the relaxation's first steps, and DFT finished it. No distortion of lower symmetry was looked for, except any that an order of spins or orbitals brings, so the crystal may be unstable against one.", "The hull is built from a list of measured and predicted phases of these elements, in the same method. Most of those were relaxed by a learned potential and then loosely by DFT, which in a few left the potential's cell as it was.", "The formation energy is relative to fcc Ca, grey As and trigonal Se.", "Our list of phases has no other structure of this formula, so none was compared.", "The gap in r²SCAN+rVV10 is typically 20 to 30% too narrow, by our tests."], "values": {"formation_energy_eV_per_atom": -1.527, "energy_above_hull_meV_per_atom": 128, "cohesive_energy_eV_per_atom": 4.05, "band_gap_eV": 1.36, "gap_is_direct": true, "least_direct_gap_eV": 1.36, "density_g_per_cm3": 2.85, "volume_Å3_per_atom": 32.41, "magnetic_order": "none", "dimensions_of_bonding": 3, "is_polar": false, "nearest_neighbours_Å": {"Ca–As": 2.9, "Ca–Se": 2.92}, "neighbours": {"Ca": "3 As at 2.90 Å and 1 Se at 2.92 Å [CaAs₃Se tetrahedron, angles 96 to 121°]", "As": "6 Ca at 2.90 Å", "Se": "4 Ca at 2.92 Å"}, "shortest_distances_of_other_pairs_Å": {"Ca–Ca": 3.86}, "lowest_mixture_of_other_formulas": [{"formula": "Ca3As2", "space_group": "Pnma", "share_of_atoms": 0.714, "formation_energy_eV_per_atom": -1.382, "structure_is_from": "our own calculations"}, {"formula": "CaSe", "space_group": "Fm-3m", "share_of_atoms": 0.286, "formation_energy_eV_per_atom": -2.337, "structure_is_from": "the Materials Project"}], "energy_above_that_mixture_meV_per_atom": 128}, "structure": {"origin_choice": 2, "cell": {"a": 12.198}, "sites": [["Ca", "32e", 0.2368, 0.2368, 0.2368], ["As", "16c", 0, 0, 0], ["Se", "8b", 0.375, 0.375, 0.375]], "relaxed_in": "r²SCAN+rVV10", "before_relaxation": {"source": "a calculated one from the Alexandria database", "space_group": "Fd-3m", "origin_choice": 2, "cell": {"a": 12.292}, "sites": [["Ca", "32e", 0.2368, 0.2368, 0.2368], ["As", "16c", 0, 0, 0], ["Se", "8b", 0.375, 0.375, 0.375]]}}, "notes_on_the_results": {"notes": ["Through its 3 As and 1 Se, Ca shares edges with 3 Ca, and corners with 12 Ca (Ca–As/Se–Ca 97 to 180°).", "No moments survive from a start with parallel spins.", "The band gap is direct, at Γ."], "on_the_method": {"known_error": "On compounds with a large volume per atom in our tests, it missed measured formation enthalpies by 0.06 eV per atom and volumes by 1.7% on average. Its competing phases and elements may have used any of our builds. Put on one zero, their energies agreed within 0.13 meV per atom in nine of ten, but about one magnetic run in fifty ended in another state."}}, "run_times": {"relaxation_and_ground_state": ["The learned potential PET-MAD, first guess at the structure, which DFT may not use (14 atoms): 15 s on 4 vCPUs (AMD EPYC).", "r²SCAN+rVV10 single point, 2 runs (14 atoms): 15 s (5×5×5 k-mesh) and 16 s (3×3×3 k-mesh, spin-polarised) on 4 vCPUs (AMD EPYC).", "r²SCAN+rVV10 relaxation (14 atoms, 3×3×3 k-mesh, 5 steps): 18 s on 4 vCPUs (AMD EPYC).", "r²SCAN+rVV10 single point with band energies (14 atoms, 3×3×3 k-mesh, bands at 22 k-points): 9 s on 16 vCPUs (AMD EPYC).", "r²SCAN+rVV10 single point with band energies (14 atoms, 3×3×3 k-mesh, bands at 13 k-points): 14 s on 4 vCPUs (AMD EPYC).", "Together these used 7.6 vCPU-minutes."]}}